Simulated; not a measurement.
{"formula": "La4Pd7Au", "space_group": "P-1", "property": "relaxed structure and formation energy", "method": {"name": "r²SCAN", "program": "dft", "known_error": "On alloys and other crystals with few anions or none in our tests, it missed measured formation enthalpies by 0.05 eV per atom and volumes by 1.5% on average. Its competing phases and elements may have used any of our builds. Put on one zero, their energies agreed within 0.13 meV per atom in nine of ten, but about one magnetic run in fifty ended in another state."}, "notes": ["A learned potential took the relaxation's first steps, and DFT finished it. No distortion of lower symmetry was looked for, except any that an order of spins or orbitals brings, so the crystal may be unstable against one.", "The values with spin–orbit coupling rest on a further run, with no atom moved. All the others leave it out.", "The hull is built from a list of measured and predicted phases of these elements, in the same method. Most of those were relaxed by a learned potential and then loosely by DFT, which in a few left the potential's cell as it was.", "In our tests the cohesive energies of 22 transition metals missed by 0.4 eV per atom on average, and a compound carries its elements' errors in proportion.", "The states at the Fermi level are averaged over about 0.1 eV.", "A label such as La1 counts that element's sites, in the structure's order.", "The formation energy is relative to double hcp La, fcc Pd (ferromagnetic in r²SCAN, unlike the real metal; the moments lower that metal by about 10 meV per Pd atom) and fcc Au.", "Our list of phases has no other structure of this formula, so none was compared."], "structure": {"cell": {"a": 5.742, "b": 5.868, "c": 8.315, "alpha": 72.12, "beta": 87.43, "gamma": 77.63}, "sites": [["La", "2i", 0.1488, 0.4527, 0.7916], ["La", "2i", 0.2579, 0.8885, 0.3562], ["Pd", "1a", 0, 0, 0], ["Pd", "2i", 0.2692, 0.3233, 0.456], ["Pd", "2i", 0.3059, 0.8909, 0.7412], ["Pd", "2i", 0.3389, 0.5545, 0.1183], ["Au", "1d", 0.5, 0, 0]], "relaxed_in": "r²SCAN", "before_relaxation": {"source": "a calculated one from the Alexandria database", "space_group": "P-1", "cell": {"a": 5.78, "b": 5.853, "c": 8.376, "alpha": 73.07, "beta": 87.17, "gamma": 77.07}, "sites": [["La", "2i", 0.1494, 0.4531, 0.7941], ["La", "2i", 0.2567, 0.8871, 0.3568], ["Pd", "1a", 0, 0, 0], ["Pd", "2i", 0.2604, 0.329, 0.4578], ["Pd", "2i", 0.3071, 0.8952, 0.736], ["Pd", "2i", 0.3393, 0.5485, 0.1213], ["Au", "1d", 0.5, 0, 0]]}}, "values": {"formation_energy_eV_per_atom": -0.786, "energy_above_hull_meV_per_atom": 83, "cohesive_energy_eV_per_atom": 4.77, "band_gap_eV": 0.0, "states_at_fermi_level_per_eV_per_atom": 0.44, "unenhanced_sommerfeld_coefficient_mJ_per_K2_per_mol_of_atoms": 1.05, "density_g_per_cm3": 9.55, "volume_Å3_per_atom": 21.7, "magnetic_order": "none", "formation_energy_with_spin_orbit_eV_per_atom": -0.786, "band_gap_with_spin_orbit_eV": 0.0, "states_at_fermi_level_with_spin_orbit_per_eV_per_atom": 0.45, "dimensions_of_bonding": 3, "is_polar": false, "nearest_neighbours_Å": {"Pd–Pd": 2.76, "Pd–Au": 2.77, "La–Pd": 2.81}, "neighbours": {"La1": "8 Pd at 2.81 to 3.38 Å, 1 Au at 3.05 Å and 5 La at 3.84 to 3.94 Å", "La2": "10 Pd at 2.93 to 3.92 Å, 1 Au at 3.16 Å and 5 La at 3.84 to 3.98 Å", "Pd1": "4 Pd (2 at 2.83 and 2 at 2.86 Å), 2 Au at 2.87 Å and 4 La (2 at 2.97 and 2 at 3.19 Å)", "Pd2": "4 Pd (3 at 2.77 to 3.13 and 1 at 3.52 Å) and 6 La (5 at 2.93 to 3.15 and 1 at 3.63 Å)", "Pd3": "1 Au at 2.77 Å, 5 La at 2.81 to 3.38 Å and 5 Pd at 2.86 to 3.14 Å", "Pd4": "5 Pd at 2.76 to 3.14 Å, 1 Au at 2.83 Å and 4 La at 2.87 to 3.24 Å", "Au": "6 Pd (2 at 2.77, 2 at 2.83 and 2 at 2.87 Å) and 4 La (2 at 3.05 and 2 at 3.16 Å)"}, "lowest_mixture_of_other_formulas": [{"formula": "La3Pd5", "space_group": "Fdd2", "share_of_atoms": 0.5, "formation_energy_eV_per_atom": -0.879, "structure_is_by_analogy": true}, {"formula": "LaPd3", "space_group": "Pm-3m", "share_of_atoms": 0.25, "formation_energy_eV_per_atom": -0.82, "structure_is_from": "the Materials Project"}, {"formula": "LaPdAu", "space_group": "P-62m", "share_of_atoms": 0.25, "formation_energy_eV_per_atom": -0.896, "structure_is_by_analogy": true}], "energy_above_that_mixture_meV_per_atom": 83}, "notes_on_the_results": {"notes": ["No lower state came from starting with parallel or opposed spins."]}, "run_times": {"relaxation_and_ground_state": ["The learned potential PET-MAD, first guess at the structure, which DFT may not use (12 atoms): 8 s on 4 vCPUs (AMD EPYC).", "r²SCAN single point (12 atoms, 48 k-points, spin-polarised): 41 s on 4 vCPUs (Intel Xeon).", "r²SCAN single point, 12 runs: from 10 s (12 atoms, 144 k-points, spin-polarised, light settings) to 2.1 min (24 atoms, 72 k-points, spin-polarised, light settings) on 16 vCPUs, summing to 6.0 min.", "r²SCAN relaxation (12 atoms, 168 k-points, 6 steps): 20 s on 16 vCPUs (AMD EPYC).", "r²SCAN single point with band energies (12 atoms, 168 k-points, bands at 474 k-points): 25 s on 16 vCPUs (AMD EPYC).", "r²SCAN single point with density of states (12 atoms, 75 k-points, 600-point k-mesh for the density of states): 12 s on 16 vCPUs (AMD EPYC).", "r²SCAN+SOC single point with density of states (12 atoms, 75 k-points, 600-point k-mesh for the density of states): 1.9 min on 16 vCPUs (Intel Xeon).", "Together these used 2.4 vCPU-hours."]}}